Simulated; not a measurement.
{"property": "capture of carriers at a defect's level", "host": "α-quartz SiO₂", "formula": "SiO2", "space_group": "P3_221", "defect": "an interstitial Au", "symbol": "Au_i", "level": "(0/-1)", "method": "Every value is calculated by DFT, and not measured, in our plane-wave PAW DFT code. Each is under its method's name: the screened hybrid HSE06; DD-r²SCAN, which is r²SCAN with a share of 1/ε∞ = 0.417 of unscreened exact exchange; the middle-range hybrid HISS; or plain r²SCAN, whose gap is too narrow. The cell has 144 sites, on r²SCAN's lattice, with one mean-value k-point and smooth cutoffs centred on 510 eV (HSE06 and HISS) and 540 eV (DD-r²SCAN and r²SCAN). Each charge's start came from a search of many sites, shapes and spins in r²SCAN and HSE06. HSE06 relaxed those starts. To find two states that a downhill path joins, one charge's structure is then given the other charge and relaxed. Each method relaxed both states at those spins, and followed each along the line through the minima, with closed shells kept unpolarised. Lower electronic states were searched for at both minima's structures, and not at the other points. The points take a looser SCF tolerance than the default, which moved a test's energy by under 0.2 meV. Where the carrier leaves its orbital on the defect, the difference of the two curves is extended as a straight line. Levels have Kumagai and Oba's correction (Phys. Rev. B 89, 195205), and count from that method's own band edges. The ions beyond the cell are added, as a second vibration that a point charge displaces, to the relaxation energies, Huang–Rhys factors, light, barriers and cross-sections. Cross-sections follow Alkauskas, Yan and Van de Walle (Phys. Rev. B 90, 075202), on each method's anharmonic curves. All take HSE06's electron–phonon coupling with the bands within 26 meV of the edge, uncorrected for the cell's charge, and a point charge's Sommerfeld factor at HSE06's harmonic mean mass. That analysis is by our own code. There is no spin–orbit coupling, dispersion term, vibrational entropy or narrowing of the gap by vibrations.", "lab_check": {"result": "This kind missed most of the marks that were set before it was compared with measurements. Only its levels passed. The figures are HSE06's, mostly for Si, Ge and GaN, and no gate oxide or silicon nitride was checked.", "levels": "Passed in HSE06 and DD-r²SCAN, and missed in the other two. 55 of 57 were found, and missed by 0.13 eV on average (10% of the gap), and by up to 0.67. DD-r²SCAN's missed by 0.13, HISS's by 0.18 and r²SCAN's by 0.28. Differences within a host missed by 0.14 eV, which is 90% of their mean size, though those over 0.2 eV had the right sign in 93% of pairs. The only three in oxides (Ga₂O₃ and ZnO) were all about 0.4 eV too shallow (34 to 71% of their depth). HSE06's gaps of GaN and AlN are 8% too narrow, and the other hybrids' 5 to 16% too wide. Oxides' gaps may be further off.", "relaxation_energies": "Missed. 20 were too large by 0.17 eV on average (53% of the measured mean), as an offset and not a factor, and the other hybrids' were larger still. In GaN about 0.07 eV of that comes from how the measured ones are defined. Changes within a host were good to 28%, and those over 0.1 eV had the right sign in 96% of pairs. Ten phonon energies were 37% too low, largely as they leave out the ions beyond the cell.", "light": "Missed. All 16 energies were too low, by 0.45 eV on average (17%; DD-r²SCAN's missed by 12% and HISS's by 11%) and by up to 1.3 in ZnO, though changes over 0.2 eV within a host all had the right sign. Ten widths in GaN were within 11% on average, but their order was unreliable.", "cross_sections": "Missed badly. 30 of 44 got a value. The 16 that release under three times their relaxation energy were off by a median factor of 10, and by up to 10⁵. The other 14 were off by a median factor of about 6,000, and by up to 10¹⁰ or more, nearly all too low, as were all 7 at attractive centres.", "barriers": "Missed. The cross-sections' own had a value for only 11, which missed by 0.02 eV on average, or as much as their size. Of the 16 classical barriers on the curves, 8 were under 0.1 eV, and the rest were 0.12 to 2.3 eV. So a high barrier or a small cross-section here doesn't show that the real capture is slow."}, "known_error": "A random sample, of 69 levels of 25 defects, was repeated in HSE06 in a cell about twice as large, at one k-point. In gaps over 2 eV the levels moved by 0.3% of the gap on average, the relaxation energies by 1.5% of their mean and the barriers by 5% of theirs. In narrower gaps those were 1.3%, 7% and 27%, the last mostly in a few cases. Cross-sections typically moved under twofold, but at worst by over 10⁵ (in Ge). By the later, fuller set of those repeats, about one in nine distances between the minima, and one in seven Huang–Rhys factors, moved by 10% or more. Searching 26 crossings in all coordinates changed their barriers by about 20% of their mean, and lowered 5 by over 0.1 eV. In a small cell, VASP's HSE06 repeated 172 sums of the two relaxation energies to 0.3% of their mean in the wider gaps, and to 0.5% in the narrower. In one more it ended in another electronic state, and was 55% higher. A barrier that rests on an extended curve is rough. Searching 47 defects again, with three times the random moves, found a state that was over 0.1 eV lower at 5 of their 154 stable charges (3%), all in oxides.", "definitions": "Q is the mass-weighted distance along the straight line from the higher charge's minimum (x = 0) to the lower's (x = 1). A charge's relaxation energy is its energy at the other's structure above its own minimum. Its phonon energy is from the cell's curvature along Q about that minimum, and its Huang–Rhys factor counts the phonons in its relaxation. A barrier on the curves is the least classical energy at which the two states meet, with the carrier at its band's edge. Tunnelling or a crossing off the line can make a real activation energy far lower, and a repulsive centre's field adds to it. Marcus's is (released − λ)²/4λ, for the mean relaxation energy λ, where the two are within twofold. A capture is inverted if it releases more than the final charge's relaxation energy. Light's energies are vertical ones, between the level and that band's edge. They're given where they lie in the gap and both charges keep the carrier on the defect, and don't show that it glows. A width is at half height, for a Gaussian. It takes one vibration along the line for all those in the cell, and so is narrower than they would give wherever soft and stiff ones both take part. A cross-section is for direct capture by many phonons alone, into one final structure, and is the coefficient over √(3kT/m), with the density-of-states mass. It leaves out capture through excited or hydrogen-like states, other vibrations, Auger capture and light, so a real one can be far larger. The carrier is taken to be in its band, though many oxides trap holes by themselves. A host's atom between the sites, with an empty site beside it, has sometimes just swung aside by about 1 Å, with its bonds whole. A small v is a vacancy.", "notes_with_values_in_HSE06_unless_they_name_another_method": ["Some of these results are doubtful; see the notes after them."], "band_gap_eV": {"HSE06": 7.82, "DD-r²SCAN": 10.58, "HISS": 8.97, "r²SCAN": 6.61}, "level_above_valence_band_eV": {"HSE06": 3.2, "DD-r²SCAN": 4.88, "HISS": 3.92, "r²SCAN": 2.35}, "distance_between_the_minima_u½Å": {"HSE06": 2.98, "DD-r²SCAN": 3.14, "HISS": 3.16, "r²SCAN": 2.82}, "longest_move_of_an_atom_Å": {"HSE06": 0.24, "DD-r²SCAN": 0.23, "HISS": 0.24, "r²SCAN": 0.22}, "part_of_each_relaxation_energy_from_ions_beyond_the_cell_eV": 0.33, "states": [{"charge": 0, "net_spin_μB": 1, "structure_in_HSE06": "One Si lies between the sites, with 4 O at 1.56 to 1.65 Å. One Au lies 0.86 Å from a 2-fold site of O, with 2 Si at 2.31 to 2.88 Å and 5 O at 2.42 to 2.98 Å. One O lies between the sites, with 2 Si at 1.56 to 1.79 Å. A 4-fold site of Si is empty, 1.23 Å from the Si, 1.71 Å from the Au and 2.79 Å from the O.", "relaxation_energy_eV": {"HSE06": 0.95, "DD-r²SCAN": 1.03, "HISS": 1.02, "r²SCAN": 0.85}, "phonon_energy_meV": {"HSE06": 25, "DD-r²SCAN": 25, "HISS": 24, "r²SCAN": 25}, "Huang_Rhys_factor": {"HSE06": 28.0, "DD-r²SCAN": 31.0, "HISS": 31.0, "r²SCAN": 24.0}}, {"charge": -1, "net_spin_μB": 0, "structure_in_HSE06": "One Si lies between the sites, with 4 O at 1.58 to 1.65 Å. One Au lies 0.82 Å from a 2-fold site of O, with 2 Si at 2.23 to 2.88 Å and 2 O at 2.42 to 2.88 Å. One O lies between the sites, with 2 Si at 1.58 to 1.78 Å. A 4-fold site of Si is empty, 1.28 Å from the Si, 1.65 Å from the Au and 2.85 Å from the O.", "relaxation_energy_eV": {"HSE06": 1.02, "DD-r²SCAN": 1.1, "HISS": 1.09, "r²SCAN": 0.97}, "phonon_energy_meV": {"HSE06": 25, "DD-r²SCAN": 26, "HISS": 25, "r²SCAN": 26}, "Huang_Rhys_factor": {"HSE06": 30.0, "DD-r²SCAN": 33.0, "HISS": 33.0, "r²SCAN": 27.0}}], "electron_capture": {"reaction": "Au_i(0) + e⁻ → Au_i(-1)", "centre": "neutral", "energy_released_eV": {"HSE06": 4.62, "DD-r²SCAN": 5.7, "HISS": 5.06, "r²SCAN": 4.26}, "barrier_on_the_curves_eV": {"HSE06": "over 2.5", "DD-r²SCAN": "over 2.5", "HISS": "over 2.5", "r²SCAN": "over 2.5"}, "Marcus's_barrier_eV": {"HSE06": "over 2.5", "DD-r²SCAN": "over 2.5", "HISS": "over 2.5", "r²SCAN": "over 2.5"}, "emitted_light_eV": {"HSE06": 3.6, "DD-r²SCAN": 4.59, "HISS": 3.97, "r²SCAN": 3.29}, "its_width_at_0_K_eV": {"HSE06": 0.57, "DD-r²SCAN": 0.58, "HISS": 0.58, "r²SCAN": 0.57}, "absorbed_light_that_frees_the_carrier_eV": {"HSE06": 5.58, "DD-r²SCAN": 6.73, "HISS": 6.08, "r²SCAN": 5.11}, "doubts_on_the_cross_section": "In HSE06 the capture releases over three times its relaxation energy, where one vibration gives far too little, and other routes usually take over.", "direct_multiphonon_cross_section_at_300_K_cm²": {"HSE06": "under 1e-24", "DD-r²SCAN": "under 1e-24", "HISS": "under 1e-24", "r²SCAN": "under 1e-24"}, "in_HSE06": {"coupling_eV_per_u½Å": 0.025, "coupling_taken_at": "Au_i(-1)", "Sommerfeld_factor_at_300_K": 1.0}}, "hole_capture": {"reaction": "Au_i(-1) + h⁺ → Au_i(0)", "centre": "attractive", "energy_released_eV": {"HSE06": 3.2, "DD-r²SCAN": 4.88, "HISS": 3.92, "r²SCAN": 2.35}, "barrier_rests_on_an_extended_curve_in": "HSE06, DD-r²SCAN and HISS", "barrier_on_the_curves_eV": {"DD-r²SCAN": "over 2.5", "HISS": "over 2.5"}, "Marcus's_barrier_eV": {"HSE06": 1.24, "DD-r²SCAN": "over 2.5", "HISS": 1.95, "r²SCAN": 0.57}, "emitted_light_eV": {"HSE06": 2.25, "DD-r²SCAN": 3.85, "HISS": 2.9, "r²SCAN": 1.5}, "its_width_at_0_K_eV": {"HSE06": 0.55, "DD-r²SCAN": 0.56, "HISS": 0.56, "r²SCAN": 0.53}, "absorbed_light_that_frees_the_carrier_eV": {"HSE06": 4.22, "DD-r²SCAN": 5.99, "HISS": 5.0, "r²SCAN": 3.32}, "doubts_on_the_cross_section": "In HSE06 the capture releases over three times its relaxation energy, where one vibration gives far too little, and other routes usually take over. With the coupling at Au_i(-1) instead, HSE06 gives 2e-23 cm². An attractive centre often captures much faster through its hydrogen-like states.", "direct_multiphonon_cross_section_at_300_K_cm²": {"HSE06": 7.9e-22, "DD-r²SCAN": "under 1e-24", "HISS": "under 1e-24", "r²SCAN": 6.4e-18}, "in_HSE06": {"coupling_eV_per_u½Å": 0.018, "coupling_taken_at": "Au_i(0)", "Sommerfeld_factor_at_300_K": 63.0, "coefficient_at_300_K_cm³_per_s": 4.5e-15, "cross_section_cm²": {"150 K": 3.5e-22, "450 K": 2.9e-21}, "its_activation_energy_near_300_K_eV": 0.06}}, "agreement_between_methods": {"the_level_lies": {"in the gap's lower half": "HSE06, DD-r²SCAN, HISS and r²SCAN"}, "the_lower_barrier_on_the_curves_is": {"the hole's": "HSE06 and r²SCAN", "neither, within 0.05 eV or both too high": "DD-r²SCAN and HISS"}, "the_electron's_capture_is": {"inverted": "HSE06, DD-r²SCAN, HISS and r²SCAN"}, "the_hole's_capture_is": {"inverted": "HSE06, DD-r²SCAN, HISS and r²SCAN"}, "range_of_λ_among_the_hybrids_as_percent_of_its_mean": 8}, "atoms_in_HSE06": {"orbital_that_takes_the_carrier": "By Löwdin's projections at x = 0.5 and one k-point, which can make like atoms differ, it has 56% on Au1 (mostly s) and 18% on Si3 (mostly p), and 1% on the half of the atoms that is furthest from the defect.", "bonds_and_near_distances_that_change_most_Å_from_0_to_-1": ["Si3–Au1 2.313 → 2.231", "O7–Si3 1.601 → 1.639", "Si3–O8 1.601 → 1.637", "Si3–O6 1.604 → 1.636", "O2–Si4 1.615 → 1.585", "Si5–O6 1.625 → 1.600"], "columns": "atom | place at x = 0, in Å from the defect's middle | move to x = 1, in Å | moments at x = 0 and 1, in μB | Bader charges likewise", "nearest_atoms": ["Au1 | -1.78 0.89 1.00 | 0.06 0.01 -0.01 | 0.54 0.00 | 0.04 -0.55", "Si1 | 0.55 -0.28 -0.22 | 0.04 -0.03 -0.01 | 0.01 0.00 | 3.33 3.33", "O1 | 1.49 -0.97 -1.25 | 0.01 -0.17 0.04 | 0.00 0.00 | -1.66 -1.67", "O2 | 0.43 1.30 -0.53 | 0.17 -0.08 -0.14 | 0.04 0.00 | -1.65 -1.68", "O3 | 0.88 -0.39 1.37 | 0.11 -0.02 -0.03 | 0.02 0.00 | -1.66 -1.67", "O4 | -0.97 -0.91 -0.40 | 0.03 -0.02 0.00 | 0.00 0.00 | -1.64 -1.65", "Si2 | 1.30 -1.61 -2.91 | -0.02 -0.04 0.01 | 0.00 0.00 | 3.35 3.35", "Si3 | -1.37 2.70 2.38 | -0.01 -0.05 -0.06 | 0.14 0.00 | 3.15 3.07", "O5 | -4.17 -0.27 1.57 | -0.16 -0.08 0.05 | 0.03 0.00 | -1.66 -1.68", "Si4 | 1.16 2.50 -1.33 | 0.05 0.00 -0.05 | 0.01 0.00 | 3.35 3.35", "O6 | -2.25 2.33 3.67 | 0.03 0.13 0.04 | 0.06 0.00 | -1.65 -1.68", "O7 | -1.82 4.01 1.57 | 0.01 0.07 0.05 | 0.05 0.00 | -1.66 -1.68", "O8 | 0.18 2.80 2.79 | -0.01 0.07 0.02 | 0.03 0.00 | -1.66 -1.67", "Si5 | -3.77 2.48 4.22 | 0.03 0.05 -0.04 | 0.01 0.00 | 3.35 3.34"]}, "curves_in_HSE06": {"columns": "x | Q in u½Å | the cell's energy in eV above its own minimum, of Au_i(0) | of Au_i(-1). Brackets mark a point that the curve leaves out, as one charge's electrons are changing their state there or before it, and a dash one that wasn't obtained.", "points": ["-1.91 | -5.70 | 2.616 | 6.030", "-1.43 | -4.26 | 1.413 | 4.158", "-0.95 | -2.84 | 0.611 | 2.664", "-0.47 | -1.40 | 0.146 | 1.500", "0.00 | 0.00 | 0.000 | 0.690", "0.25 | 0.75 | 0.040 | 0.388", "0.50 | 1.49 | 0.158 | 0.172", "0.75 | 2.24 | 0.352 | 0.043", "1.00 | 2.98 | 0.622 | 0.000", "1.45 | 4.34 | 1.297 | 0.142", "1.93 | 5.76 | 2.224 | 0.604", "2.41 | 7.20 | (3.315) | 1.405", "2.91 | 8.69 | – | 2.608"]}, "host_crystal": {"primitive_cell_Å": ["4.9192 0.0000 0.0000", "-2.4596 4.2602 0.0000", "0.0000 0.0000 5.4160"], "supercell_matrix": [[-2, 1, 0], [-2, -3, 0], [2, 1, 2]], "nearest_image_Å": 13, "means_over_directions_in_r²SCAN": {"optical_permittivity": 2.4, "static_permittivity": 4.5, "mean_longitudinal_optical_phonon_meV": 124}, "masses_of_one_band_and_valley_in_HSE06": {"electron": {"density_of_states": 0.49, "harmonic_mean": 0.49}, "hole": {"density_of_states": 4.2, "harmonic_mean": 3.0}}}, "notes_on_the_results": {"notes_with_values_in_HSE06_unless_they_name_another_method": ["This Au_i(0) lies 1.18 eV above the lowest that was found at that charge, and so is metastable. The level between the two charges' lowest states is at 4.38 eV from the valence band's edge.", "Au_i(0) is never the lowest charge (a negative U), by at least 0.39 eV: +1 and -1 are equal at 4.76 eV from the valence band's edge.", "A level that involves a strongly relaxed state can depend on the cell. "]}, "run_times": ["HSE06 relaxation and search for lower electronic states in our DFT code, 4 runs (145 atoms): 16 to 28 s each on one H200.", "HSE06 in our DFT code: both charges' relaxations, the points of both curves, and the searches for lower electronic states (145 atoms): 125 s on one H200.", "HSE06 relaxation of the perfect supercell, and band edges in the primitive cell, in our DFT code (144 atoms): 15 s on one H200.", "HSE06 electron–phonon couplings with the band edges in our DFT code (145 atoms): 98 s on one H200.", "DD-r²SCAN in our DFT code: both charges' relaxations, the points of both curves, and the searches for lower electronic states (145 atoms): 183 s on one H200.", "DD-r²SCAN relaxation of the perfect supercell, and band edges in the primitive cell, in our DFT code (144 atoms): 14 s on one H200.", "HISS in our DFT code: both charges' relaxations, the points of both curves, and the searches for lower electronic states (145 atoms): 162 s on one H200.", "HISS relaxation of the perfect supercell, and band edges in the primitive cell, in our DFT code (144 atoms): 24 s on one H200.", "r²SCAN in our DFT code: both charges' relaxations, the points of both curves, and the searches for lower electronic states (145 atoms): 365 s on 32 vCPUs (AMD EPYC).", "r²SCAN relaxation of the perfect supercell, and band edges in the primitive cell, in our DFT code (144 atoms): 10 s on 32 vCPUs (AMD EPYC)."]}